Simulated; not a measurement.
{"formula": "Ti3AlC2", "space_group": "P6_3/mmc", "property": "the optical frequencies, with the atoms that move in each", "method": {"name": "lattice dynamics at Γ, starting from the crystal as relaxed in vdW-DF2", "program": "VASP 6.6.1", "run_in": "vdW-DF2", "as_run": ["VASP calculated the vibrations at Γ from displacements in vdW-DF2, for the relaxed crystal."], "in_general": "The harmonic frequencies at the zone centre of the primitive cell are calculated in the ground state's own method and magnetic order, for a metal or an insulator. They leave out the longitudinal shift, anharmonicity and the rest of the zone, so they can't show that a crystal is stable. Against 15 or more crystals' measurements, r²SCAN's and HSE06's highest frequency was typically 2 or 3% off, more if soft. Our DFT code gives the force constants, or VASP the forces on displaced atoms, from which our own scripts take them. The scripts impose the crystal's symmetry and the acoustic sum rule, and find the modes."}, "notes": ["VASP calculated the vibrations at Γ from displacements in vdW-DF2, for the relaxed crystal."], "structure": {"cell": {"a": 3.131, "c": 18.831}, "sites": [["Ti", "2a", 0, 0, 0], ["Ti", "4f", "1/3", "2/3", 0.1277], ["Al", "2b", 0, 0, 0.25], ["C", "4f", "1/3", "2/3", 0.5702]], "relaxed_in": "vdW-DF2", "starting_structure": "a calculated one from the Materials Project"}, "values": {"lowest_optical_vibration_at_Γ_in_cm⁻¹": 71, "highest_vibration_at_Γ_without_the_longitudinal_shift_in_cm⁻¹": 616}, "notes_on_the_results": {"notes": ["Optical vibrations at Γ in cm⁻¹, each with the element that has the largest share of its kinetic energy: 71 (×2, 86% Ti), 109 (88% Ti), 117 (×2, 61% Al), 155 (×2, 84% Al), 167 (×2, 92% Ti), 183 (×2, 57% Ti), 187 (52% Ti), 249 (×2, 100% Ti), 249 (×2, 98% Ti), 254 (94% Ti), 270 (72% Al), 323 (56% Al), 359 (94% Ti), 376 (78% Ti), 491 (80% C), 502 (81% C), 567 (×2, 86% C), 568 (×2, 86% C), 572 (×2, 92% C), 573 (×2, 92% C), 611 (94% C), 616 (94% C).", "Each element's frequency in cm⁻¹, if one of its atoms moved in every primitive cell, all in step, with the other atoms held, as a root mean square over sites and directions: Ti 255, Al 197 and C 536. That leaves out the forces between an atom and its own copies, the nearest 3.1 Å away, so an atom that moved alone could be far faster. The root mean square of all the frequencies at Γ, with the three acoustic ones as zero, is 367 cm⁻¹."]}, "run_times": {"this_calculation": ["VASP, vdW-DF2 forces in one displaced cell for Γ phonons, 7 runs (12 atoms, 768 k-points): 5.7 to 15 min each on 16 vCPUs, summing to 63 min."]}}